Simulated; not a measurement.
{"formula": "ScFe2Al10", "space_group": "Cmcm", "property": "relaxed structure and formation energy", "method": {"name": "r²SCAN", "program": "dft", "known_error": "On alloys and other crystals with few anions or none in our tests, it missed measured formation enthalpies by 0.05 eV per atom and volumes by 1.5% on average. Its competing phases and elements may have used any of our builds. Put on one zero, their energies agreed within 0.13 meV per atom in nine of ten, but about one magnetic run in fifty ended in another state."}, "notes": ["A learned potential took the relaxation's first steps, and DFT finished it. No distortion of lower symmetry was looked for, except any that an order of spins or orbitals brings, so the crystal may be unstable against one.", "The hull is built from a list of measured and predicted phases of these elements, in the same method. Most of those were relaxed by a learned potential and then loosely by DFT, which in a few left the potential's cell as it was.", "In our tests the cohesive energies of 22 transition metals missed by 0.4 eV per atom on average, and a compound carries its elements' errors in proportion.", "The states at the Fermi level are averaged over about 0.1 eV.", "A label such as Al1 counts that element's sites, in the structure's order.", "The formation energy is relative to hcp Sc (ferromagnetic in r²SCAN, unlike the real metal; the moments lower that metal by about 40 meV per Sc atom), ferromagnetic bcc Fe and fcc Al.", "Our list of phases has no other structure of this formula, so none was compared.", "r²SCAN puts the magnetic metals Cr, Fe and Co too low in energy beside many of their compounds, so one that has been made can seem unstable, most of all where that element is among its competing phases. In our tests, the formation energies of CoSb, Co₂P, Zr₂Co, HfCo₂, FeGe, FeSi and Cr₃Si lay about 0.1 to 0.2 eV per atom above measured ones, but those of Pt's alloys with Cr or Fe (CrPt₃, FePt, FePt₃ and Fe₃Pt) lay about as far below."], "values": {"formation_energy_eV_per_atom": -0.272, "energy_above_hull_meV_per_atom": 20, "cohesive_energy_eV_per_atom": 4.06, "band_gap_eV": 0.0, "states_at_fermi_level_per_eV_per_atom": 0.3, "unenhanced_sommerfeld_coefficient_mJ_per_K2_per_mol_of_atoms": 0.72, "density_g_per_cm3": 3.66, "volume_Å3_per_atom": 14.9, "magnetic_order": "none", "dimensions_of_bonding": 3, "is_polar": false, "nearest_neighbours_Å": {"Fe–Al": 2.46, "Al–Al": 2.53, "Sc–Al": 3.0}, "neighbours": {"Sc": "14 Al at 3.00 to 3.25 Å and 4 Fe at 3.33 Å", "Fe": "10 Al at 2.46 to 2.65 Å and 2 Sc at 3.33 Å [icosahedron]", "Al1": "2 Fe at 2.51 Å, 8 Al at 2.65 to 2.76 Å and 2 Sc at 3.25 Å [distorted icosahedron]", "Al2": "8 Al at 2.53 to 2.89 Å, 2 Fe at 2.55 Å and 2 Sc at 3.05 and 3.15 Å", "Al3": "8 Al at 2.53 to 2.95 Å, 2 Fe at 2.56 Å and 1 Sc at 3.00 Å", "Al4": "9 Al at 2.54 to 2.95 Å, 2 Fe at 2.65 Å and 1 Sc at 3.06 Å", "Al5": "2 Fe at 2.46 Å, 8 Al at 2.54 to 2.79 Å and 1 Sc at 3.01 Å"}, "lowest_mixture_of_other_formulas": [{"formula": "Fe4Al13", "space_group": "C2/m", "share_of_atoms": 0.654, "formation_energy_eV_per_atom": -0.221, "structure_is_from": "the Materials Project"}, {"formula": "ScAl3", "space_group": "Pm-3m", "share_of_atoms": 0.308, "formation_energy_eV_per_atom": -0.481, "structure_is_from": "the Materials Project"}, {"formula": "Al", "share_of_atoms": 0.038}], "energy_above_that_mixture_meV_per_atom": 20}, "structure": {"cell": {"a": 8.812, "b": 10.002, "c": 8.792}, "sites": [["Sc", "4c", 0, 0.1306, 0.25], ["Fe", "8d", 0.25, 0.25, 0], ["Al", "8e", 0.2272, 0, 0], ["Al", "8f", 0, 0.1538, 0.5957], ["Al", "8f", 0, 0.3729, 0.0483], ["Al", "8g", 0.1524, 0.6294, 0.25], ["Al", "8g", 0.2236, 0.3585, 0.25]], "relaxed_in": "r²SCAN", "before_relaxation": {"source": "a calculated one from the Alexandria database", "space_group": "Cmcm", "cell": {"a": 8.889, "b": 10.044, "c": 8.878}, "sites": [["Sc", "4c", 0, 0.1313, 0.25], ["Fe", "8d", 0.25, 0.25, 0], ["Al", "8e", 0.2275, 0, 0], ["Al", "8f", 0, 0.1517, 0.5958], ["Al", "8f", 0, 0.3725, 0.0461], ["Al", "8g", 0.153, 0.6295, 0.25], ["Al", "8g", 0.2212, 0.3589, 0.25]]}}, "notes_on_the_results": {"notes": ["The relaxed crystal is itself among the listed phases, one built by analogy with a form of YFe₂Al₁₀.", "No lower state came from starting with parallel or opposed spins."]}, "run_times": {"relaxation_and_ground_state": ["The learned potential PET-OMat, first guess at the structure, which DFT may not use (26 atoms): 9 s on 4 vCPUs (AMD EPYC).", "r²SCAN single point (26 atoms, 32 k-points, spin-polarised): 81 s on 4 vCPUs (Intel Xeon).", "r²SCAN single point, 24 runs: from 7 s (26 atoms, 128 k-points, light settings) to 85 s (52 atoms, 128 k-points, spin-polarised) on 16 vCPUs (AMD EPYC), summing to 14 min.", "r²SCAN relaxation, 5 runs (26 atoms): from 14 s (108 k-points, 5 steps) to 73 s (96 k-points, spin-polarised, 8 steps) on 16 vCPUs (AMD EPYC), summing to 3.9 min.", "r²SCAN single point with band energies (26 atoms, 128 k-points, bands at 123 k-points): 23 s on 16 vCPUs (AMD EPYC).", "Together these used 5.0 vCPU-hours."]}}